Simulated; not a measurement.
{"series": "Hf0.5Zr0.5O2 with n Ge on cation sites and n Ti on cation sites, in a cell of 32 formula units, stress-free", "what_changes": "the number n", "about": "These values are gathered from the members' own records, and the series may have further members that aren't given here. A pair of members is compared in the methods that have both. The methods disagree on it if two put it in opposite orders, each by more than any stated margin, and it's otherwise too close to tell if one is within that margin. Signs are counted likewise. A percentage is null where the mean size is within the margin. Agreement between methods doesn't show that they're right.", "quantities": [{"quantity": "the monoclinic (P2₁/c) phase's energy over the polar phase's, in meV per formula unit", "methods_and_checks": ["DFT, from structures that the learned potential PET-MAD proposed. Each semilocal functional has its own relaxations, and any other method is a single point on those of r²SCAN+rVV10. The nearest checks against measurements follow, for r²SCAN+rVV10. The tetragonal phase's energy over the monoclinic's at 0 K, against the heats of that change in hot HfO2 and ZrO2: 28% too high on 2 values (mark 30%); the change is 98% off. This missed our marks. Whether the dopants with which one lab found a high remanent polarisation (Y, La, Sr, Ba, Nd, Sm and Er) favour polar over monoclinic HfO2, at 6.25%, more than those with a low one (Al, Ga, In, Mg, Co and Ni): 42 of 42 pairs go the right way. This met our marks. The order within either group wasn't tested. Which way HfO2's phases move with more Y, Sr, Ba, Mg or Ce, against experiment: 5 of 6 go the right way. This met our marks. The wrong one is Mg's."], "members": [{"member": "n = 0 (Hf16Zr16O64)", "r²SCAN+rVV10": -38.9, "r²SCAN": -55.7, "PBEsol": -56.4, "LDA": -44.2, "HSE06": -65.6}, {"member": "n = 1 (Hf15Zr15GeTiO64)", "r²SCAN+rVV10": -38.1, "r²SCAN": -53.6, "PBEsol": -55.8, "LDA": -44.7, "HSE06": -64.7}, {"member": "n = 2 (Hf14Zr14Ge2Ti2O64)", "r²SCAN+rVV10": -29.9, "r²SCAN": -43.3, "PBEsol": -47.3, "LDA": -37.7, "HSE06": -55.5}], "agreement": {"margin": 2.0, "all methods": {"on_each_member's_sign": {"agree": 3, "disagree": 0}, "on_each_pair's_order": {"agree": 2, "disagree": 0, "too_close_to_tell": 1}}, "r²SCAN against r²SCAN+rVV10": {"on_each_member's_sign": {"agree": 3, "disagree": 0}, "on_each_pair's_order": {"agree": 2, "disagree": 0, "too_close_to_tell": 1}, "mean_difference": -15.2, "mean_absolute_difference_as_percent_of_the_mean_size": 42.8, "mean_absolute_difference_in_changes_between_members_as_percent_of_their_mean_size": 37.8}, "PBEsol against r²SCAN+rVV10": {"on_each_member's_sign": {"agree": 3, "disagree": 0}, "on_each_pair's_order": {"agree": 2, "disagree": 0, "too_close_to_tell": 1}, "mean_difference": -17.5, "mean_absolute_difference_as_percent_of_the_mean_size": 49.2, "mean_absolute_difference_in_changes_between_members_as_percent_of_their_mean_size": 3.3}, "LDA against r²SCAN+rVV10": {"on_each_member's_sign": {"agree": 3, "disagree": 0}, "on_each_pair's_order": {"agree": 2, "disagree": 0, "too_close_to_tell": 1}, "mean_difference": -6.57, "mean_absolute_difference_as_percent_of_the_mean_size": 18.4, "mean_absolute_difference_in_changes_between_members_as_percent_of_their_mean_size": 27.8}, "HSE06 against r²SCAN+rVV10": {"on_each_member's_sign": {"agree": 3, "disagree": 0}, "on_each_pair's_order": {"agree": 2, "disagree": 0, "too_close_to_tell": 1}, "mean_difference": -26.3, "mean_absolute_difference_as_percent_of_the_mean_size": 73.8, "mean_absolute_difference_in_changes_between_members_as_percent_of_their_mean_size": 12.2}}}, {"quantity": "the tetragonal (P4₂/nmc) phase's energy over the polar phase's, in meV per formula unit", "methods_and_checks": ["DFT, from structures that the learned potential PET-MAD proposed. Each semilocal functional has its own relaxations, and any other method is a single point on those of r²SCAN+rVV10. The nearest checks against measurements follow, for r²SCAN+rVV10. The tetragonal phase's energy over the monoclinic's at 0 K, against the heats of that change in hot HfO2 and ZrO2: 28% too high on 2 values (mark 30%); the change is 98% off. This missed our marks. Whether the dopants with which one lab found a high remanent polarisation (Y, La, Sr, Ba, Nd, Sm and Er) favour polar over monoclinic HfO2, at 6.25%, more than those with a low one (Al, Ga, In, Mg, Co and Ni): 42 of 42 pairs go the right way. This met our marks. The order within either group wasn't tested. Which way HfO2's phases move with more Y, Sr, Ba, Mg or Ce, against experiment: 5 of 6 go the right way. This met our marks. The wrong one is Mg's."], "members": [{"member": "n = 0 (Hf16Zr16O64)", "r²SCAN+rVV10": 53.9, "r²SCAN": 56.4, "PBEsol": 50.5, "LDA": 39.2, "HSE06": 54.2}, {"member": "n = 1 (Hf15Zr15GeTiO64)", "r²SCAN+rVV10": 19.1, "r²SCAN": 20.1, "PBEsol": 20.4, "LDA": 11.0, "HSE06": 17.5}, {"member": "n = 2 (Hf14Zr14Ge2Ti2O64)", "r²SCAN+rVV10": -1.2, "r²SCAN": 0.4, "PBEsol": 0.0, "LDA": -4.6, "HSE06": -3.7}], "agreement": {"margin": 2.0, "all methods": {"on_each_member's_sign": {"agree": 2, "disagree": 0, "too_close_to_tell": 1}, "on_each_pair's_order": {"agree": 3, "disagree": 0}}, "r²SCAN against r²SCAN+rVV10": {"on_each_member's_sign": {"agree": 2, "disagree": 0, "too_close_to_tell": 1}, "on_each_pair's_order": {"agree": 3, "disagree": 0}, "mean_difference": 1.7, "mean_absolute_difference_as_percent_of_the_mean_size": 6.9, "mean_absolute_difference_in_changes_between_members_as_percent_of_their_mean_size": 2.7}, "PBEsol against r²SCAN+rVV10": {"on_each_member's_sign": {"agree": 2, "disagree": 0, "too_close_to_tell": 1}, "on_each_pair's_order": {"agree": 3, "disagree": 0}, "mean_difference": -0.3, "mean_absolute_difference_as_percent_of_the_mean_size": 8.0, "mean_absolute_difference_in_changes_between_members_as_percent_of_their_mean_size": 8.5}, "LDA against r²SCAN+rVV10": {"on_each_member's_sign": {"agree": 2, "disagree": 0, "too_close_to_tell": 1}, "on_each_pair's_order": {"agree": 3, "disagree": 0}, "mean_difference": -8.73, "mean_absolute_difference_as_percent_of_the_mean_size": 35.3, "mean_absolute_difference_in_changes_between_members_as_percent_of_their_mean_size": 20.5}, "HSE06 against r²SCAN+rVV10": {"on_each_member's_sign": {"agree": 2, "disagree": 0, "too_close_to_tell": 1}, "on_each_pair's_order": {"agree": 3, "disagree": 0}, "mean_difference": -1.27, "mean_absolute_difference_as_percent_of_the_mean_size": 5.9, "mean_absolute_difference_in_changes_between_members_as_percent_of_their_mean_size": 5.1}}}, {"quantity": "the polar phase's gap, in eV", "methods_and_checks": ["DFT, from structures that the learned potential PET-MAD proposed. Each semilocal functional has its own relaxations, and any other method is a single point on those of r²SCAN+rVV10. The gap counts a defect's level. The nearest checks against measurements follow. The HSE06 gap, against a film of Hf0.5Zr0.5O2: 6% too high on 1 value (mark 10%). This met our marks."], "members": [{"member": "n = 0 (Hf16Zr16O64)", "r²SCAN+rVV10": 4.58, "r²SCAN": 4.58, "PBEsol": 4.03, "LDA": 4.05, "HSE06": 5.72}, {"member": "n = 1 (Hf15Zr15GeTiO64)", "r²SCAN+rVV10": 3.39, "r²SCAN": 3.41, "PBEsol": 3.01, "LDA": 3.01, "HSE06": 4.67}, {"member": "n = 2 (Hf14Zr14Ge2Ti2O64)", "r²SCAN+rVV10": 3.38, "r²SCAN": 3.44, "PBEsol": 3.01, "LDA": 3.04, "HSE06": 4.67}], "agreement": {"margin": 0.03, "all methods": {"on_each_member's_sign": {"agree": 3, "disagree": 0}, "on_each_pair's_order": {"agree": 2, "disagree": 0, "too_close_to_tell": 1}}, "r²SCAN against r²SCAN+rVV10": {"on_each_member's_sign": {"agree": 3, "disagree": 0}, "on_each_pair's_order": {"agree": 2, "disagree": 0, "too_close_to_tell": 1}, "mean_difference": 0.0267, "mean_absolute_difference_as_percent_of_the_mean_size": 0.7, "mean_absolute_difference_in_changes_between_members_as_percent_of_their_mean_size": 5.0}, "PBEsol against r²SCAN+rVV10": {"on_each_member's_sign": {"agree": 3, "disagree": 0}, "on_each_pair's_order": {"agree": 2, "disagree": 0, "too_close_to_tell": 1}, "mean_difference": -0.433, "mean_absolute_difference_as_percent_of_the_mean_size": 11.5, "mean_absolute_difference_in_changes_between_members_as_percent_of_their_mean_size": 15.0}, "LDA against r²SCAN+rVV10": {"on_each_member's_sign": {"agree": 3, "disagree": 0}, "on_each_pair's_order": {"agree": 2, "disagree": 0, "too_close_to_tell": 1}, "mean_difference": -0.417, "mean_absolute_difference_as_percent_of_the_mean_size": 11.0, "mean_absolute_difference_in_changes_between_members_as_percent_of_their_mean_size": 15.8}, "HSE06 against r²SCAN+rVV10": {"on_each_member's_sign": {"agree": 3, "disagree": 0}, "on_each_pair's_order": {"agree": 2, "disagree": 0, "too_close_to_tell": 1}, "mean_difference": 1.24, "mean_absolute_difference_as_percent_of_the_mean_size": 32.7, "mean_absolute_difference_in_changes_between_members_as_percent_of_their_mean_size": 12.5}}}, {"quantity": "the barrier to uniform reversal by the tetragonal structure, in meV per formula unit", "methods_and_checks": ["DFT, from structures that the learned potential PET-MAD proposed. Each semilocal functional has its own relaxations, and any other method is a single point on those of r²SCAN+rVV10. A barrier is its top over the starting state, so it leaves out the larger climb from any lower structure on the way. Barriers have no measured values. The nearest checks against measurements follow, for r²SCAN+rVV10. The steepest slope of a uniform reversal's energy against its polarisation, on the route where it's least, against the coercive fields along c of (111) HfO2 films with Ce, Y or Zr: 7.7 times as large on 5 values (mark 50%). This missed our marks. Films switch by nuclei and moving walls."], "members": [{"member": "n = 0 (Hf16Zr16O64)", "r²SCAN+rVV10": 62.2, "r²SCAN": 61.1, "PBEsol": 59.2, "LDA": 56.9, "HSE06": 59.4}, {"member": "n = 1 (Hf15Zr15GeTiO64)", "r²SCAN+rVV10": 39.4, "r²SCAN": 37.7, "PBEsol": 39.4, "LDA": 40.4, "HSE06": 34.8}, {"member": "n = 2 (Hf14Zr14Ge2Ti2O64)", "r²SCAN+rVV10": 26.1, "r²SCAN": 21.3, "PBEsol": 34.3, "LDA": 32.4, "HSE06": 19.2}], "agreement": {"margin": 2.0, "all methods": {"on_each_member's_sign": {"agree": 3, "disagree": 0}, "on_each_pair's_order": {"agree": 3, "disagree": 0}}, "r²SCAN against r²SCAN+rVV10": {"on_each_member's_sign": {"agree": 3, "disagree": 0}, "on_each_pair's_order": {"agree": 3, "disagree": 0}, "mean_difference": -2.53, "mean_absolute_difference_as_percent_of_the_mean_size": 6.0, "mean_absolute_difference_in_changes_between_members_as_percent_of_their_mean_size": 10.2}, "PBEsol against r²SCAN+rVV10": {"on_each_member's_sign": {"agree": 3, "disagree": 0}, "on_each_pair's_order": {"agree": 3, "disagree": 0}, "mean_difference": 1.73, "mean_absolute_difference_as_percent_of_the_mean_size": 8.8, "mean_absolute_difference_in_changes_between_members_as_percent_of_their_mean_size": 31.0}, "LDA against r²SCAN+rVV10": {"on_each_member's_sign": {"agree": 3, "disagree": 0}, "on_each_pair's_order": {"agree": 3, "disagree": 0}, "mean_difference": 0.667, "mean_absolute_difference_as_percent_of_the_mean_size": 9.9, "mean_absolute_difference_in_changes_between_members_as_percent_of_their_mean_size": 32.1}, "HSE06 against r²SCAN+rVV10": {"on_each_member's_sign": {"agree": 3, "disagree": 0}, "on_each_pair's_order": {"agree": 3, "disagree": 0}, "mean_difference": -4.77, "mean_absolute_difference_as_percent_of_the_mean_size": 11.2, "mean_absolute_difference_in_changes_between_members_as_percent_of_their_mean_size": 11.4}}}, {"quantity": "the barrier to uniform reversal across the cation planes, in meV per formula unit", "methods_and_checks": ["DFT, from structures that the learned potential PET-MAD proposed. Each semilocal functional has its own relaxations, and any other method is a single point on those of r²SCAN+rVV10. A barrier is its top over the starting state, so it leaves out the larger climb from any lower structure on the way. Barriers have no measured values. The nearest checks against measurements follow, for r²SCAN+rVV10. The steepest slope of a uniform reversal's energy against its polarisation, on the route where it's least, against the coercive fields along c of (111) HfO2 films with Ce, Y or Zr: 7.7 times as large on 5 values (mark 50%). This missed our marks. Films switch by nuclei and moving walls."], "members": [{"member": "n = 0 (Hf16Zr16O64)", "r²SCAN+rVV10": 148.2, "r²SCAN": 161.8, "PBEsol": 152.4, "LDA": 148.3, "HSE06": 181.5}, {"member": "n = 1 (Hf15Zr15GeTiO64)", "r²SCAN+rVV10": 145.3, "r²SCAN": 161.1, "PBEsol": 146.4, "LDA": 140.3, "HSE06": 180.2}, {"member": "n = 2 (Hf14Zr14Ge2Ti2O64)", "r²SCAN+rVV10": 144.4, "r²SCAN": 161.9, "PBEsol": 141.6, "LDA": 133.7, "HSE06": 180.4}], "agreement": {"margin": 2.0, "all methods": {"on_each_member's_sign": {"agree": 3, "disagree": 0}, "on_each_pair's_order": {"agree": 0, "disagree": 0, "too_close_to_tell": 3}}, "r²SCAN against r²SCAN+rVV10": {"on_each_member's_sign": {"agree": 3, "disagree": 0}, "on_each_pair's_order": {"agree": 0, "disagree": 0, "too_close_to_tell": 3}, "mean_difference": 15.6, "mean_absolute_difference_as_percent_of_the_mean_size": 10.7, "mean_absolute_difference_in_changes_between_members_as_percent_of_their_mean_size": 102.6}, "PBEsol against r²SCAN+rVV10": {"on_each_member's_sign": {"agree": 3, "disagree": 0}, "on_each_pair's_order": {"agree": 2, "disagree": 0, "too_close_to_tell": 1}, "mean_difference": 0.833, "mean_absolute_difference_as_percent_of_the_mean_size": 1.8, "mean_absolute_difference_in_changes_between_members_as_percent_of_their_mean_size": 184.2}, "LDA against r²SCAN+rVV10": {"on_each_member's_sign": {"agree": 3, "disagree": 0}, "on_each_pair's_order": {"agree": 2, "disagree": 0, "too_close_to_tell": 1}, "mean_difference": -5.2, "mean_absolute_difference_as_percent_of_the_mean_size": 3.6, "mean_absolute_difference_in_changes_between_members_as_percent_of_their_mean_size": 284.2}, "HSE06 against r²SCAN+rVV10": {"on_each_member's_sign": {"agree": 3, "disagree": 0}, "on_each_pair's_order": {"agree": 0, "disagree": 0, "too_close_to_tell": 3}, "mean_difference": 34.7, "mean_absolute_difference_as_percent_of_the_mean_size": 23.8, "mean_absolute_difference_in_changes_between_members_as_percent_of_their_mean_size": 71.1}}}, {"quantity": "the barrier on the lowest free path found, in meV per formula unit", "methods_and_checks": ["DFT, from structures that the learned potential PET-MAD proposed. Each semilocal functional has its own relaxations, and any other method is a single point on those of r²SCAN+rVV10. A barrier is its top over the starting state, so it leaves out the larger climb from any lower structure on the way. On a free path the rows of atoms needn't reverse in step, so its barrier depends on the cell's size. The main method is r²SCAN+rVV10. The other methods have only the saddle that is highest in the main one. Barriers have no measured values. The nearest checks against measurements follow, for r²SCAN+rVV10. The steepest slope of a uniform reversal's energy against its polarisation, on the route where it's least, against the coercive fields along c of (111) HfO2 films with Ce, Y or Zr: 7.7 times as large on 5 values (mark 50%). This missed our marks. Films switch by nuclei and moving walls."], "members": [{"member": "n = 0 (Hf16Zr16O64)", "r²SCAN+rVV10": 56.8, "r²SCAN": 61.4, "PBEsol": 56.3, "LDA": 55.9}, {"member": "n = 1 (Hf15Zr15GeTiO64)", "note": "Its own record lists a doubt. The free path's top lies at 1.18 eV a cell in PET-MAD and 0.82 in r²SCAN+rVV10, where an atom has moved 0.68 Å from the path. So the search is a poor guide here, and it wasn't tested that this saddle still joins the two states.", "r²SCAN": 23.6, "PBEsol": 27.5, "LDA": 26.8, "HSE06": 21.5}, {"member": "n = 2 (Hf14Zr14Ge2Ti2O64)", "note": "Its own record lists a doubt. The structure found as the free path's top lies no higher than an end of its path in HSE06 (-1.6 meV per formula unit), so it's no top there, and isn't given as a barrier. The free path's top lies at 0.22 eV a cell in PET-MAD and 0.24 in r²SCAN+rVV10, where an atom has moved 0.58 Å from the path. So the search is a poor guide here, and it wasn't tested that this saddle still joins the two states.", "r²SCAN": 4.4, "PBEsol": 11.0, "LDA": 14.5}]}, {"quantity": "the polarisation that reverses by the tetragonal structure, in μC/cm²", "methods_and_checks": ["DFT, from structures that the learned potential PET-MAD proposed. Each semilocal functional has its own relaxations, and any other method is a single point on those of r²SCAN+rVV10. The nearest checks against measurements follow, for r²SCAN+rVV10. The polarisation by the tetragonal route, against spontaneous ones inferred from Y-doped HfO2 films: 12% off on 3 values (mark 20%). This met our marks. That polarisation, against √3 times the remanent one of (111) HfO2 films with Ce, Y or Zr: 2.1 times as large on 5 values (mark 20%); the changes are 46% off; 2 of 2 go the right way. This missed our marks. A remanent value counts only the part of a film that is polar and switches."], "members": [{"member": "n = 0 (Hf16Zr16O64)", "r²SCAN+rVV10": 53.8, "r²SCAN": 52.0, "PBEsol": 54.5, "LDA": 56.7}, {"member": "n = 1 (Hf15Zr15GeTiO64)", "r²SCAN+rVV10": 49.3, "r²SCAN": 46.4, "PBEsol": 50.2, "LDA": 53.3}, {"member": "n = 2 (Hf14Zr14Ge2Ti2O64)", "r²SCAN+rVV10": 42.3, "r²SCAN": 35.9, "PBEsol": 44.1, "LDA": 48.4}], "agreement": {"margin": 0.3, "all methods": {"on_each_member's_sign": {"agree": 3, "disagree": 0}, "on_each_pair's_order": {"agree": 3, "disagree": 0}}, "r²SCAN against r²SCAN+rVV10": {"on_each_member's_sign": {"agree": 3, "disagree": 0}, "on_each_pair's_order": {"agree": 3, "disagree": 0}, "mean_difference": -3.7, "mean_absolute_difference_in_changes_between_members_as_percent_of_their_mean_size": 40.0}, "PBEsol against r²SCAN+rVV10": {"on_each_member's_sign": {"agree": 3, "disagree": 0}, "on_each_pair's_order": {"agree": 3, "disagree": 0}, "mean_difference": 1.13, "mean_absolute_difference_as_percent_of_the_mean_size": 2.3, "mean_absolute_difference_in_changes_between_members_as_percent_of_their_mean_size": 9.6}, "LDA against r²SCAN+rVV10": {"on_each_member's_sign": {"agree": 3, "disagree": 0}, "on_each_pair's_order": {"agree": 3, "disagree": 0}, "mean_difference": 4.33, "mean_absolute_difference_as_percent_of_the_mean_size": 8.9, "mean_absolute_difference_in_changes_between_members_as_percent_of_their_mean_size": 27.8}}}, {"quantity": "the polarisation that reverses across the cation planes, in μC/cm²", "methods_and_checks": ["DFT, from structures that the learned potential PET-MAD proposed. Each semilocal functional has its own relaxations, and any other method is a single point on those of r²SCAN+rVV10. The nearest checks against measurements follow, for r²SCAN+rVV10. The polarisation by the tetragonal route, against spontaneous ones inferred from Y-doped HfO2 films: 12% off on 3 values (mark 20%). This met our marks. That polarisation, against √3 times the remanent one of (111) HfO2 films with Ce, Y or Zr: 2.1 times as large on 5 values (mark 20%); the changes are 46% off; 2 of 2 go the right way. This missed our marks. A remanent value counts only the part of a film that is polar and switches."], "members": [{"member": "n = 0 (Hf16Zr16O64)", "r²SCAN+rVV10": 67.3, "r²SCAN": 68.5, "PBEsol": 67.0, "LDA": 66.7}, {"member": "n = 1 (Hf15Zr15GeTiO64)", "r²SCAN+rVV10": 72.7, "r²SCAN": 74.6, "PBEsol": 71.9, "LDA": 70.9}, {"member": "n = 2 (Hf14Zr14Ge2Ti2O64)", "r²SCAN+rVV10": 80.8, "r²SCAN": 85.9, "PBEsol": 79.4, "LDA": 77.6}], "agreement": {"margin": 0.3, "all methods": {"on_each_member's_sign": {"agree": 3, "disagree": 0}, "on_each_pair's_order": {"agree": 3, "disagree": 0}}, "r²SCAN against r²SCAN+rVV10": {"on_each_member's_sign": {"agree": 3, "disagree": 0}, "on_each_pair's_order": {"agree": 3, "disagree": 0}, "mean_difference": 2.73, "mean_absolute_difference_as_percent_of_the_mean_size": 3.7, "mean_absolute_difference_in_changes_between_members_as_percent_of_their_mean_size": 28.9}, "PBEsol against r²SCAN+rVV10": {"on_each_member's_sign": {"agree": 3, "disagree": 0}, "on_each_pair's_order": {"agree": 3, "disagree": 0}, "mean_difference": -0.833, "mean_absolute_difference_as_percent_of_the_mean_size": 1.1, "mean_absolute_difference_in_changes_between_members_as_percent_of_their_mean_size": 8.1}, "LDA against r²SCAN+rVV10": {"on_each_member's_sign": {"agree": 3, "disagree": 0}, "on_each_pair's_order": {"agree": 3, "disagree": 0}, "mean_difference": -1.87, "mean_absolute_difference_as_percent_of_the_mean_size": 2.5, "mean_absolute_difference_in_changes_between_members_as_percent_of_their_mean_size": 19.3}}}]}